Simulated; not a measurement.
{"formula": "Mg2Si", "space_group": "Fm-3m", "property": "point defect", "of": {"defect": "interstitial Li"}, "method": {"name": "r²SCAN supercell at one k-point, searched from several starting structures in PBEsol, corrected for its size, and set against HSE06's band edges, with the energies of the states that are stable or nearly so from a larger supercell of 108 atoms", "program": "VASP 6.6.1, with our DFT code for the band edges and the permittivity, and pydefect 0.10.1 for the correction", "known_error": "This sort of defect wasn't checked systematically, but donors' levels deeper than 0.1 eV were 0.4 eV from measured ones on average, and anion vacancies' 0.6 eV; formation energies were 0.5 eV off for Schottky and Frenkel pairs, nearly all in halides, and a like calculation of neutral oxygen vacancies was 0.8 eV off; those tests had no larger supercell."}, "notes": ["Charges from +1 to −1 were calculated, in a supercell of 48 atoms whose images lie 11.0 Å apart. There, at one mean-value k-point, away from Γ, VASP relaxed three defect structures with PBEsol, and then, with r²SCAN, the best at each charge that the defect held. A relaxation stops, often at its first step in the second functional, once it is predicted to gain under 4 meV more in the first or 8 meV in the second, and that gain is counted. One that runs out of steps may have up to 50 meV left. The size correction (after Kumagai and Oba) uses a static permittivity of 19.7.", "Aligned by the mean electrostatic potential, HSE06's valence-band top lies 0.18 eV below r²SCAN's, and its conduction-band bottom 0.06 eV below r²SCAN's, whose gap is 0.45 eV with the supercell's settings. Unless it is said below, a deep level stays put while those edges move, so its depth changes by that edge's shift.", "Only the nearest neighbours are listed, so longer bonds may be left out."], "caution": "The crystal's structure or ground state is in some doubt; see the notes after the results.", "structure": {"cell": {"a": 6.338}, "sites": [["Mg", "8c", 0.25, 0.25, 0.25], ["Si", "4a", 0, 0, 0]], "relaxed_in": "r²SCAN", "starting_structure": "a measured one from the Crystallography Open Database"}, "values": {"host_band_gap_eV": 0.56, "stable_charges": [1, 0], "transition_levels": [{"charges": "+1/0", "above_valence_band_eV": 0.55, "below_conduction_band_eV": 0.01, "kind": "shallow donor"}], "formation_energy_with_fermi_level_at_valence_band_top_eV": {"+1": -0.29, "0": 0.26}, "formation_energy_with_fermi_level_in_mid_gap_eV": -0.01, "growth_for_these_energies": {"favours_the_defect": "most", "chemical_potentials_from_elements_at_0_K_eV": {"Li": -0.24}, "in_equilibrium_with": ["elemental Mg", "solid Li₂MgSi from the Materials Project"]}}, "ground_state": {"method": "r²SCAN", "program": "our DFT code", "energy_above_hull_meV_per_atom": 0, "magnetic_order": "none"}, "notes_on_the_results": {"notes": ["With r²SCAN, VASP also relaxed the states that are stable or nearly so in a larger supercell, of 108 atoms whose images lie 14.2 Å apart, and corrected them likewise. That changed their energies by −0.02 eV at +1. The results include those changes, while the structures and any other state's energy are the first cell's. Counting from the valence-band top, the first cell alone gave (+1/0) shallow, under 0.01 eV from the conduction-band bottom by a hydrogen-like model.", "The level (+1/0) is shallow: no deeper state of its electron was found by a search that began in PBEsol, and a hydrogen-like model with a calculated band mass of 0.28 free-electron masses binds it by under 0.01 eV.", "At a charge of +1, it has 8 Mg at 2.83 Å and 6 Si at 3.11 to 3.14 Å.", "From its element at 0 K, whatever else that would form, it costs 0.24 eV less.", "With the Fermi level less than 0.29 eV above the valence-band top its energy is below zero, so it would form until it had pushed the Fermi level back.", "The remaining notes are on the crystal's structure and ground state.", "In r²SCAN, a gap as narrow as this crystal's is often half the real one, or less."]}, "run_times": {"this_property": ["Our DFT code, r²SCAN single point (3 atoms, 5×5×5 k-mesh): 4 s on 4 vCPUs (AMD EPYC).", "Our DFT code, HSE06 single point with band energies (3 atoms, 6×6×6 k-mesh, bands at 1 k-point): 7 s on 16 vCPUs (AMD EPYC).", "Our DFT code, r²SCAN single point with band energies (3 atoms, 7×7×7 k-mesh, bands at 4 k-points): 4 s on 4 vCPUs (AMD EPYC).", "Our DFT code, r²SCAN DFPT Γ-point phonons, permittivity and Born charges with their ground state (3 atoms, 6×6×6 k-mesh, 9×9×9 k-mesh for the density and further k-points of its own for the field's response): 16 s on 4 vCPUs (AMD EPYC).", "pydefect, finite-size charge corrections, 4 runs: 2 to 3 s each on 4 vCPUs (AMD EPYC), summing to 11 s.", "Its runs, timed or not, include those on the perfect crystal, and any on an element, but not those behind its hull of competing phases."]}}